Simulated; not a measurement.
{"formula": "MnCo3", "space_group": "Pm-3m", "property": "magnetic ground state among collinear orders", "method": {"name": "r²SCAN", "program": "dft", "known_error": "On metals of V to Ni other than oxides and halides in our tests, it told rightly whether a magnet has a net moment or is an antiferromagnet in 82 of 96, made strong magnets' net moments 14% too large on average, and gave moments to 13 of 22 that have no magnetic order. Its competing phases and elements may have used any of our builds. Put on one zero, their energies agreed within 0.13 meV per atom in nine of ten, but about one magnetic run in fifty ended in another state."}, "notes": ["The moments are spins alone, and a site's is that within a sphere whose radius is about 0.4 of its atom's shortest bond.", "Moments that are too large can reverse the polarisation's sign, as they do in iron.", "r²SCAN puts the magnetic metals Cr, Fe and Co too low in energy beside many of their compounds, so one that has been made can seem unstable, most of all where that element is among its competing phases.", "In our tests r²SCAN made most magnetic metals' net moments too large, a few by over half. A weak moment can be several times too large, and even a large one may not be real."], "caution": "Some of these results are doubtful; see the notes after them.", "values": {"magnetic_order": "ferromagnetic", "kind_of_order_is_decided_in_this_method": true, "net_moment_μB_per_formula_unit": 8.99, "magnetisation_T": 2.24, "site_moments_μB": {"Mn": 3.49, "Co": 1.92}, "spin_polarisation_at_fermi_level_percent": -61, "list_of_orders": [{"order": "parallel spins", "energy_meV_per_magnetic_atom": 0}, {"order": "Co opposed to Mn (spins opposed in all of the Co–Mn pairs at 2.55 Å, none of the Co–Co pairs at 2.55 Å and none of the Mn–Mn pairs at 3.61 Å) (1.4 μB on Co)", "energy_meV_per_magnetic_atom": 111}, {"order": "spins opposed in 1/3 of the Co–Mn pairs at 2.55 Å, 2/3 of the Co–Co pairs at 2.55 Å and none of the Mn–Mn pairs at 3.61 Å", "energy_meV_per_magnetic_atom": 126}]}, "measured": ["Measured on Co0.75Mn0.25 (alloy, Fm-3m): ordered moment 0.21 μB (for Mn, average moment).", "Measured on Co0.75Mn0.25 (alloy, Fm-3m): ordered moment 0.6 μB (for Co, average moment).", "Measured on Co0.75Mn0.25 (alloy, Fm-3m): saturation moment per atom 0.5 μB (magnetisation)."], "structure": {"cell": {"a": 3.605}, "sites": [["Mn", "1a", 0, 0, 0], ["Co", "3c", 0, 0.5, 0.5]], "relaxed_in": "r²SCAN", "starting_structure": "a calculated one from the Alexandria database"}, "ground_state": {"method": "r²SCAN", "program": "dft", "energy_above_hull_meV_per_atom": 141}, "notes_on_the_results": {"notes": ["By their coarse meshes of k-points, the list's energies can be several meV off.", "The polarisation is averaged over about 0.1 eV, and is negative since it favours the minority spin.", "Learned potentials relaxed some other structures of this formula and put them higher, and DFT didn't calculate them, so one may still be lower.", "This is the lowest state found from nine collinear starts. The list's distances and energies, per Mn or Co atom, are from rougher runs with fewer k-points, on the structure relaxed from parallel spins. With the two compared states relaxed and with the full k-points, the best other state lies 95 meV per Mn or Co atom higher. The list leaves out further states, from +129 up."]}}